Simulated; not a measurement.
{"formula": "C16H12Br2N4O", "space_group": "Fdd2", "property": "band gap", "method": {"name": "HSE06, without phonons or spin–orbit coupling, but for the values that name the coupling", "program": "dft", "known_error": ""}, "notes": ["HSE06's band edges were sought on its k-mesh, at points where the ground state's bands lie at or near their edges, and where its own levels pointed to a narrower gap. So a place that symmetry doesn't fix is usually taken from those bands, and is only rough.", "Coordinates of k are in the reciprocal axes of the conventional cell."], "values": {"band_gap_eV": 3.79, "gap_type": "indirect", "valence_top_at": "zone-boundary point k = (0.5, 0.5, 0.5)", "conduction_bottom_at": "near k = (0.5, 0, 0)", "least_direct_gap_eV": 3.9, "least_direct_gap_at": "near k = (0.5, 0, 0.4)", "band_gap_with_spin_orbit_eV": 3.78}, "structure": {"cell": {"a": 13.368, "b": 29.874, "c": 7.383}, "sites": [["C", "16b", 0.0033, 0.0879, 0], ["C", "16b", 0.0153, 0.1347, 0.9877], ["C", "16b", 0.0376, 0.2907, 0.5644], ["C", "16b", 0.0546, 0.3374, 0.5772], ["C", "16b", 0.0747, 0.4302, 0.597], ["C", "16b", 0.0926, 0.157, 0.8935], ["C", "16b", 0.1054, 0.1519, 0.4323], ["C", "16b", 0.1146, 0.106, 0.4235], ["H", "16b", 0.0445, 0.4829, 0.0232], ["H", "16b", 0.0438, 0.1672, 0.505], ["H", "16b", 0.0617, 0.0836, 0.4876], ["H", "16b", 0.0827, 0.4661, 0.6079], ["H", "16b", 0.089, 0.2679, 0.6309], ["H", "16b", 0.1016, 0.3878, 0.0699], ["O", "8a", 0, 0, 0.4435], ["N", "16b", 0.0367, 0.2274, 0.9748], ["N", "16b", 0.1026, 0.2006, 0.8867], ["Br", "16b", 0.0949, 0.0492, 0.8819]], "relaxed_in": "r²SCAN+rVV10", "starting_structure": "a measured one from the Crystallography Open Database"}, "ground_state": {"method": "r²SCAN+rVV10", "program": "dft", "energy_above_hull_meV_per_atom": 347, "band_gap_eV": 3.05, "magnetic_order": "none"}, "notes_on_the_results": {"notes": ["The gap with spin–orbit coupling is HSE06's, less the 0.01 eV that the coupling takes from the gap in r²SCAN on this structure."]}, "run_times": {"this_property": ["HSE06 single point with band energies (70 atoms, 9 k-points, bands at 6 k-points): 97 s on 16 vCPUs (Intel Xeon).", "r²SCAN single point (70 atoms, 12 k-points): 31 s on 4 vCPUs (Intel Xeon).", "r²SCAN single point (70 atoms, 75 k-points): 41 s on 16 vCPUs (Intel Xeon).", "r²SCAN single point with band energies, 3 runs (70 atoms, 12 k-points): from 23 s (bands at 15 k-points) to 31 s (bands at 41 k-points) on 16 vCPUs, summing to 78 s.", "r²SCAN+SOC single point with band energies (70 atoms, 12 k-points, with a search for the band edges over many further k-points): 2.4 min on 16 vCPUs (AMD EPYC).", "Together these used 98 vCPU-minutes.", "Of these, the runs added for a study of the band edges with spin–orbit coupling (methods run: r²SCAN, r²SCAN+SOC) used 72 vCPU-minutes.", "A calculation may also rest on runs that weren't added for it."]}}